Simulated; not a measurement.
{"formula": "Ca2CuO2Cl2", "space_group": "I4/mmm", "property": "relaxed structure and formation energy", "method": {"name": "r²SCAN", "program": "dft", "known_error": "On oxides and halides in our tests, it missed measured formation enthalpies by 0.07 eV per atom and volumes by 1% on average. Its competing phases and elements may have used any of our builds. Put on one zero, their energies agreed within 0.13 meV per atom in nine of ten, but about one magnetic run in fifty ended in another state."}, "notes": ["A learned potential took the relaxation's first steps, and DFT finished it. No distortion of lower symmetry was looked for, except any that an order of spins or orbitals brings, so the crystal may be unstable against one.", "The hull is built from a list of measured and predicted phases of these elements, in the same method. Most of those were relaxed by a learned potential and then loosely by DFT, which in a few left the potential's cell as it was.", "In our tests the cohesive energies of 22 transition metals missed by 0.4 eV per atom on average, and a compound carries its elements' errors in proportion.", "The formation energy is relative to fcc Ca, fcc Cu, O₂ molecules and Cl₂ molecules.", "Our list of phases has no other structure of this formula, so none was compared.", "Its gap is called direct or indirect in the zone of the magnetic cell, which is twice as large as the crystal's primitive cell and folds its bands.", "r²SCAN can choose the wrong magnetic order, or give one to a crystal that really has none."], "caution": "Some of these results are doubtful; see the notes after them.", "values": {"formation_energy_eV_per_atom": -2.339, "energy_above_hull_meV_per_atom": 0, "cohesive_energy_eV_per_atom": 4.67, "band_gap_eV": 0.72, "gap_is_direct": false, "least_direct_gap_eV": 1.24, "density_g_per_cm3": 3.63, "volume_Å3_per_atom": 16.12, "magnetic_order": "antiferromagnetic", "kind_of_order_is_decided_in_this_method": true, "net_moment_μB_per_formula_unit": 0.0, "dimensions_of_bonding": 3, "is_polar": false, "nearest_neighbours_Å": {"Cu–O": 1.92, "Ca–O": 2.48, "Cu–Cl": 2.76}, "neighbours": {"Ca": "4 O at 2.48 Å, 5 Cl (4 at 2.97 and 1 at 3.32 Å), 1 Ca at 3.12 Å and 4 Cu at 3.13 Å", "Cu": "4 O at 1.92 Å and 2 Cl at 2.76 Å [CuO₄Cl₂ octahedron, uneven bonds]", "O": "2 Cu at 1.92 Å (180° apart) and 4 Ca at 2.48 Å", "Cl": "1 Cu at 2.76 Å and 5 Ca (4 at 2.97 and 1 at 3.32 Å)"}, "shortest_distances_of_other_pairs_Å": {"Cu–Cu": 3.84}, "lowest_mixture_of_other_formulas": [{"formula": "Ca3Cu2O4Cl2", "space_group": "I4/mmm", "share_of_atoms": 0.524, "formation_energy_eV_per_atom": -2.225, "structure_is_from": "the Materials Project"}, {"formula": "Ca4OCl6", "space_group": "P6_3mc", "share_of_atoms": 0.349, "formation_energy_eV_per_atom": -2.849, "structure_is_from": "the Materials Project"}, {"formula": "CaCu3O4", "space_group": "Pm-3n", "share_of_atoms": 0.127, "formation_energy_eV_per_atom": -1.402, "structure_is_from": "the Materials Project"}], "energy_above_that_mixture_meV_per_atom": 0}, "measured": ["Measured at an unlisted temperature: a = 3.866 Å and c = 14.975 Å (Grande and Müller-Buschbaum, Zeitschrift für anorganische und allgemeine Chemie, 1977; COD 2002174). The relaxed volume is 0.8% larger. In the measured cell, the relaxed fractional coordinates put every atom within 0.04 Å of its measured place.", "The measured band gap is 2 eV, at 77 K, by scanning tunnelling spectroscopy, on a single crystal, taken here to be of the form with space group I4/mmm (Ruan et al., arXiv:1701.04190, 2017).", "The measured optical gap is 2.1 eV, for light polarised in the basal plane, the peak of the charge-transfer absorption, not its onset, at room temperature, from optical reflectivity, on a single crystal, taken here to be of the form with space group I4/mmm (Waku et al., arXiv:cond-mat/0408423, 2004).", "The measured magnetic order is antiferromagnetic, k = (1/2, 1/2, 1/2), by neutron diffraction, on a single crystal (Lebert et al., arXiv:1610.08383, 2016).", "The measured Néel temperature is 247 K, by neutron diffraction, on a single crystal (Lebert et al., arXiv:1610.08383, 2016).", "The measured top of the magnon band is 320 meV, at 15 K, by resonant inelastic x-ray scattering, on a single crystal (Lebert et al., arXiv:1610.08383, 2016).", "A measured gap includes the effects of vibrations and of spin–orbit coupling, which usually narrow it, and an optical one is lower again by the exciton's binding. Where the gap is indirect, a value that isn't said to be direct or indirect may be the lowest direct gap.", "A real order can be non-collinear, or repeat over a longer distance than any of the few arrangements that are calculated.", "Measured: band gap 2.0 eV (single crystal, 77 K, scanning tunnelling spectroscopy).", "Measured: optical gap 2.04 eV (charge-transfer peak in steady-state reflectivity at room temperature).", "Measured: volume 15.99 Å³/atom (diffraction)."], "structure": {"cell": {"a": 3.843, "c": 15.279}, "sites": [["Ca", "4e", 0, 0, 0.3978], ["Cu", "2a", 0, 0, 0], ["O", "4c", 0, 0.5, 0], ["Cl", "4e", 0, 0, 0.1804]], "relaxed_in": "r²SCAN", "before_relaxation": {"source": "a measured one from the Crystallography Open Database", "space_group": "I4/mmm", "cell": {"a": 3.866, "c": 14.975}, "sites": [["Ca", "4e", 0, 0, 0.3957], ["Cu", "2a", 0, 0, 0], ["O", "4c", 0, 0.5, 0], ["Cl", "4e", 0, 0, 0.1826]]}}, "notes_on_the_results": {"notes": ["Through its 4 O and 5 Cl, Ca shares faces with 5 Ca and 4 Cu, edges with 4 Ca, and corners with 8 Ca and 1 Cu. Through its 4 O and 2 Cl, Cu shares faces with 8 Ca, and corners with 2 Ca and 4 Cu (Cu–O–Cu 180°).", "The relaxed crystal is itself among the listed phases, one from the Materials Project, and the Materials Project or the COD lists a sample in its space group.", "Without a U, the gap in r²SCAN of a compound with moments on an open d shell can be several times too narrow."]}, "run_times": {"relaxation_and_ground_state": ["r²SCAN single point, 9 runs: from 6 s (7 atoms, 243 k-points, light settings) to 16 s (14 atoms, 144 k-points, spin-polarised, light settings) on 4 vCPUs (AMD EPYC), summing to 90 s.", "r²SCAN single point (14 atoms, 144 k-points, spin-polarised, light settings): 10 s on 16 vCPUs (AMD EPYC).", "r²SCAN relaxation, 10 runs (spin-polarised): from 10 s to 18 s (both of those: 7 atoms, 400 k-points, 7 steps) on 16 vCPUs (AMD EPYC), summing to 2.2 min.", "r²SCAN single point with band energies, 2 runs (14 atoms, 200 k-points, spin-polarised): 11 s (bands at 43 k-points) and 22 s (bands at 110 k-points) on 16 vCPUs (AMD EPYC).", "Together these used 53 vCPU-minutes."]}}